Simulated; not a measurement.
{"formula": "YZnInTe3", "space_group": "Cmcm", "property": "band gap", "method": {"name": "HSE06, without phonons or spin–orbit coupling, but for the values that name the coupling", "program": "dft", "known_error": "In our tests on 150 semiconductors to which it gave 1 to 4 eV, HSE06 missed the measured gap by 0.3 eV on average, and was up to about 1 eV too narrow in ionic ones."}, "notes": ["HSE06's band edges were sought on its k-mesh, at points where the ground state's bands lie at or near their edges, and where its own levels pointed to a narrower gap. So a place that symmetry doesn't fix is usually taken from those bands, and is only rough.", "The change that spin–orbit coupling makes to the gap is from HSE06 made self-consistent with it.", "In our tests on 16 gaps under 4 eV, HSE06 with the coupling was 0.2 eV narrower than measured on average, and it can be 1 eV narrower in an ionic crystal.", "Coordinates of k are in the reciprocal axes of the conventional cell."], "values": {"band_gap_eV": 1.43, "gap_type": "indirect", "valence_top_at": "near k = (0, 0.58, 0)", "conduction_bottom_at": "zone-boundary point k = (0.5, 0.5, 0)", "least_direct_gap_eV": 1.58, "least_direct_gap_at": "near k = (0, 0.61, 0)", "band_gap_with_spin_orbit_eV": 1.33, "least_direct_gap_with_spin_orbit_eV": 1.48}, "structure": {"cell": {"a": 4.311, "b": 14.998, "c": 11.442}, "sites": [["Y", "4a", 0, 0, 0], ["Zn", "4c", 0, 0.4653, 0.25], ["In", "4c", 0, 0.7565, 0.25], ["Te", "4c", 0, 0.0761, 0.25], ["Te", "8f", 0, 0.3619, 0.0628]], "relaxed_in": "r²SCAN+rVV10", "starting_structure": "a calculated one from the Open Quantum Materials Database"}, "ground_state": {"method": "r²SCAN+rVV10", "program": "dft", "energy_above_hull_meV_per_atom": 37, "band_gap_eV": 1.14, "band_gap_with_spin_orbit_eV": 1.06, "magnetic_order": "none"}, "run_times": {"this_property": ["HSE06 single point with band energies, 2 runs (12 atoms): 19 s (12 k-points, bands at 3 k-points) and 41 s (60 k-points, bands at 5 k-points) on 16 vCPUs (AMD EPYC).", "HSE06+SOC single point with band energies (12 atoms, 12 k-points, bands at 3 k-points): 63 s on 32 vCPUs (AMD EPYC).", "Together these used 50 vCPU-minutes."]}}